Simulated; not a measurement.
{"formula": "Pd15AuBi4", "space_group": "P4/mmm", "property": "orbital make-up of the electronic states", "method": {"name": "r²SCAN, with Löwdin's projections of the states", "program": "our DFT code", "known_error": "In our tests on 61 crystals, our DFT code and VASP agreed within 0.05 eV on a centre and 1 point on a share nine times in ten, but another choice of orbitals often changes a share by 10 to 60% of itself, and typically moves a centre by 0.1 eV, or by 0.3 for an early metal's d and 0.7 for a metal's p."}, "notes": ["Our DFT code projects the states on free atoms' orbitals, made orthogonal by Löwdin's method, and our own script averages over energy, so counts and shares are approximate.", "A shell's centre is the mean energy of the middle 80% of its filled states, over all its element's atoms, and its marks are the means around their 10% and 90% points. Its count includes its share of the bonds, so a formally empty shell has one too.", "Energies are from the Fermi level, and states are counted down to −12 eV, or −17 for Bi 6s and Bi 6p. A shell may have gaps between its marks, so its centre is a mean and needn't be a level. Weight in a distant band can pull a mark far out, and the centre too.", "Densities of states are of both spins, and are converged to about 5%, except beside narrow peaks and in dips. Those at the Fermi level are averaged over about 0.1 eV, so beside a steep edge they take in its tail.", "The rest of the states lies in shells that aren't named, such as most elements' outer s, or in no orbital, as between the atoms. Most metals' empty p shells aren't projected on, so their neighbours' counts and shares take in part of that weight.", "These states are calculated without spin–orbit coupling, which would split Au 5d and Bi 6p."], "structure": {"cell": {"a": 4.081, "c": 20.3}, "sites": [["Pd", "1a", 0, 0, 0], ["Pd", "2e", 0, 0.5, 0.5], ["Pd", "2g", 0, 0, 0.2016], ["Pd", "2g", 0, 0, 0.4005], ["Pd", "4i", 0, 0.5, 0.0957], ["Pd", "4i", 0, 0.5, 0.2986], ["Au", "1c", 0.5, 0.5, 0], ["Bi", "2h", 0.5, 0.5, 0.1885], ["Bi", "2h", 0.5, 0.5, 0.3969]], "relaxed_in": "r²SCAN", "starting_structure": "a calculated one from the Alexandria database"}, "values": {"filled_shells": {"Pd 4d": {"electrons_per_atom": 9.3, "centre_eV": -2.74, "lower_mark_eV": -4.7, "upper_mark_eV": -1.0}, "Au 5d": {"electrons_per_atom": 9.7, "centre_eV": -3.94, "lower_mark_eV": -5.2, "upper_mark_eV": -1.3}, "Bi 6s": {"electrons_per_atom": 1.7, "centre_eV": -11.47, "lower_mark_eV": -12.7, "upper_mark_eV": -2.9}, "Bi 6p": {"electrons_per_atom": 2.9, "centre_eV": -4.7, "lower_mark_eV": -6.2, "upper_mark_eV": -1.5}}, "states_at_the_fermi_level_per_eV_per_atom": 0.31, "mean_states_per_eV_per_atom_in_ranges_from_the_fermi_level": {"−1.5 to 0 eV": 0.96, "−0.3 to 0 eV": 0.4, "0 to 0.3 eV": 0.5, "0 to 1.5 eV": 0.43}, "shares_at_the_fermi_level_percent": {"Pd 4d": 57, "Bi 6p": 25, "Bi 6s": 2, "Au 5d": 2, "the rest": 14}, "states_at_the_fermi_level_per_eV_per_atom_of_its_element": {"Pd 4d": 0.23, "Au 5d": 0.099, "Bi 6s": 0.03, "Bi 6p": 0.39}}, "ground_state": {"method": "r²SCAN", "program": "our DFT code", "energy_above_hull_meV_per_atom": 5, "magnetic_order": "none"}, "notes_on_the_results": {"notes": ["Within 1.5 eV of the Fermi level the density of states, per eV and atom and averaged over about 0.1 eV, is highest (1.80) at the lower end of that range. Within 1.5 eV of the Fermi level it is lowest (0.28) at −0.05 eV."]}, "run_times": {"this_property": ["Our DFT code, r²SCAN single point with density of states (20 atoms, 243 k-points, 1,024-point k-mesh for the density of states): 2.0 min on 16 vCPUs (Intel Xeon)."]}}